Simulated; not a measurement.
{"formula": "Ti2O3", "space_group": "R-3c", "property": "sound speeds, the Debye temperature, and rough estimates of the thermal conductivity", "method": {"name": "Christoffel's equation for sound, starting from the crystal as relaxed in r²SCAN", "program": "dft", "run_in": "r²SCAN", "by_quantity": ["Debye temperature, longitudinal speed of sound, transverse speed of sound: r²SCAN, from the elastic constants"], "in_general": "The elastic constants, from strained cells in the ground state's own method, give the speeds and the Debye temperature. Cahill's model gives the conductivity of a glass, and Slack's formula a rough one for the crystal, with no scattering calculated and the anharmonicity guessed from Poisson's ratio. In our test on 51 measured crystals, with r²SCAN's elastic constants, Slack's was typically off by a factor of 2.6, either way. The ground state's own program gives the stresses. Our own scripts fit the elastic constants to them, and apply the published formulas."}, "structure": {"cell": {"a": 5.097, "c": 13.752}, "sites": [["Ti", "12c", 0, 0, 0.1559], ["O", "18e", 0.3145, 0, 0.25]], "relaxed_in": "r²SCAN", "starting_structure": "a measured one from the Crystallography Open Database"}, "values": {"longitudinal_sound_speed_of_a_polycrystal_in_km/s": 8.82, "shear_sound_speed_of_a_polycrystal_in_km/s": 4.57, "Debye_mean_of_the_sound_speeds_in_km/s": 5.11, "highest_sound_speed_in_any_direction_in_km/s": 9.08, "lowest_sound_speed_in_any_direction_in_km/s": 4.08, "acoustic_impedance_of_a_polycrystal_in_MRayl": 40.8, "Debye_temperature_from_the_elastic_constants_in_K": 699, "least_lattice_thermal_conductivity_at_300_K_by_Cahill's_model_in_W/(m_K)": 1.49, "lattice_thermal_conductivity_at_300_K_by_Slack's_formula_in_W/(m_K)": null}, "notes_on_the_results": {"notes": ["Sound, from the elastic constants by the DFT code's r²SCAN: in a polycrystal 8.82 km/s lengthwise and 4.57 in shear, from a bulk modulus of 231 GPa, a shear modulus of 96.7 GPa and a density of 4.63 g/cm³. Its acoustic impedance is 40.8 MRayl.", "The three waves' speeds in km/s are 8.78, 4.96 and 4.57 along a; 8.30, 4.91 and 4.91 along c. Over all directions they range from 4.08 to 9.08.", "Debye temperature: 699 K, from a mean speed of 5.11 km/s, which is over the single crystal's directions and weights the slowest waves most.", "Cahill's model gives 1.49 W/(m K) at 300 K for the conductivity that its lattice would have as a glass, which is roughly the least that it could have.", "In r²SCAN it is a metal, whose electrons carry and scatter heat, so Slack's estimate is left out."]}, "run_times": {"this_calculation": ["r²SCAN relaxation in a fixed cell for the elastic constants, 4 runs (10 atoms, 13×13×13 k-mesh): from 54 s (5 steps) to 2.2 min (6 steps) on 16 vCPUs, summing to 5.7 min."]}}